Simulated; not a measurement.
{"formula": "CuV2S4", "space_group": "C2/m", "property": "a calculation that gave no result", "of": "the elastic constants, and the bulk, shear and Young's moduli, in a hybrid", "method": {"name": "small strains in a hybrid, starting from the crystal as relaxed in r²SCAN0", "program": "dft", "in_general": "The crystal is strained slightly along each independent direction, in the hybrid that relaxed it and its own magnetic order. Each cell's atoms are relaxed on a coarse k-mesh, and r²SCAN's change of stress on a fine one corrects for that, except in a magnetic or correlated insulator, or where a strain nearly closes r²SCAN's gap. The moduli are Hill's means at 0 K. The DFT code relaxes the crystal and each strained cell's atoms, and gives the stresses. Our own scripts combine them and fit the constants."}, "notes": ["Its times may leave out other runs that it had begun."], "structure": {"cell": {"a": 12.518, "b": 6.847, "c": 7.088, "beta": 124.25}, "sites": [["Cu", "4i", 0.3768, 0, 0.6262], ["V", "2a", 0, 0, 0], ["V", "2c", 0, 0, 0.5], ["V", "4e", 0.25, 0.25, 0], ["S", "4i", 0.235, 0, 0.7433], ["S", "4i", 0.2366, 0, 0.2272], ["S", "8j", 0.0138, 0.2443, 0.7642]], "relaxed_in": "r²SCAN0", "starting_structure": "a calculated one from the Materials Project"}, "notes_on_the_results": {"notes": ["The electrons did not reach self-consistency."]}, "run_times": {"this_calculation": ["r²SCAN0 relaxation in a fixed cell for the elastic constants, with its SCF unconverged, 2 runs (14 atoms, 48 k-points, spin-polarised): 2.5 to 3.3 min each on 16 vCPUs."]}}